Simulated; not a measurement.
{"formula": "MgGa2Ge", "space_group": "P4/mmm", "property": "plasma frequency and Fermi velocity", "method": {"name": "r²SCAN", "program": "The DFT code and BoltzTraP2 26.3.1", "known_error": "In our tests on 28 metals, its plasma frequencies missed the measured ones by 13% in the median and were mostly too high, most of all in the magnets Fe and FeSn, at 1.7 and 2.6 times the measured."}, "notes": ["BoltzTraP2 interpolated the bands from 4335 irreducible k-points. The sums over the Fermi surface are at 300 K, without spin–orbit coupling. The plasma frequency is Drude's, unscreened. All electrons are taken to have one mean free path λ, which isn't calculated. Correlations that make electrons heavier are left out."], "structure": {"cell": {"a": 4.043, "c": 4.42}, "sites": [["Mg", "1a", 0, 0, 0], ["Ga", "2e", 0, 0.5, 0.5], ["Ge", "1c", 0.5, 0.5, 0]], "relaxed_in": "r²SCAN", "starting_structure": "a calculated one from the Alexandria database"}, "values": {"plasma_frequency_eV": 10.09, "rms_fermi_velocity_1e5_m_per_s": 13.6, "resistivity_times_mean_free_path_1e-16_ohm_m2": 6.89, "lowest_plasma_frequency_eV": 9.67, "highest_plasma_frequency_eV": 10.89, "resistivity_times_mean_free_path_along_best_axis_1e-16_ohm_m2": 6.05, "resistivity_times_mean_free_path_along_worst_axis_1e-16_ohm_m2": 7.42}, "ground_state": {"method": "r²SCAN", "program": "dft", "energy_above_hull_meV_per_atom": 171, "magnetic_order": "none"}, "notes_on_the_results": {"notes": ["The plasma frequency is 9.67 eV in the ab plane and 10.89 along c, with a root mean square of 10.09. On their own k-mesh, these sums have 0.38 states per eV and atom at the Fermi level.", "The resistivity times λ is 7.42 × 10⁻¹⁶ Ω m² in the ab plane and 6.05 along c, with a harmonic mean of 6.89."]}, "run_times": {"this_property": ["r²SCAN single point with band energies, 7 runs (4 atoms, 588 k-points): from 7 s (bands at 320 k-points) to 18 s (bands at 648 k-points) on 4 vCPUs (Intel Xeon), summing to 83 s.", "r²SCAN single point with band energies, 3 runs (4 atoms, 588 k-points): from 7 s (bands at 1,638 k-points) to 15 s (bands at 2,167 k-points) on 16 vCPUs (Intel Xeon), summing to 37 s.", "BoltzTraP2, band interpolation and Boltzmann transport, 4 runs (4 atoms, 4 bands): from 9 s (105 irreducible k-points) to 25 s (1,638 irreducible k-points) on 4 vCPUs (Intel Xeon), summing to 54 s.", "BoltzTraP2, band interpolation and Boltzmann transport (4 atoms, 4 bands, 4,335 irreducible k-points): 88 s on 32 vCPUs (Intel Xeon).", "Together these used 66 vCPU-minutes."]}}